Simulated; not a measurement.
{"formula": "NaBH4", "space_group": "P4_2/nmc", "property": "relaxed structure and ground state", "method": {"name": "optB86b-vdW", "program": "VASP 6.6.1", "in_general": "The crystal is relaxed with density functional theory in VASP, a plane-wave PAW code, using optB86b-vdW, a nonlocal van der Waals functional, with spin. DFT starts from a learned potential's guess (PET-MAD or PET-OMat) where that lies near the starting structure, and from the starting structure too where the guess goes far. A few collinear magnetic orders are tried wherever a moment survives, and the relaxation keeps the starting symmetry unless such an order lowers it. All this is at 0 K, for perfectly ordered crystals, without zero-point energy, spin–orbit coupling or a Hubbard U. VASP gives the energies, forces and stresses, and our own optimiser moves the atoms and the cell, with the stress corrected for the finite cutoff.", "caveats": ["At room temperature it is cubic, with its BH₄ ions oriented at random. This is the ordered tetragonal form that it takes when cold."]}, "values": {"volume_Å3_per_atom": 8.96, "density_g_per_cm3": 1.17, "formation_energy_eV_per_atom": -0.352, "band_gap_eV": 6.3, "least_direct_gap_eV": 6.35, "magnetic_order": "none"}, "structure": {"origin_choice": 2, "cell": {"a": 4.299, "c": 5.819}, "sites": [["Na", "2a", 0.75, 0.25, 0.75], ["B", "2b", 0.75, 0.25, 0.25], ["H", "8g", 0.25, 0.5158, 0.6289]], "relaxed_in": "optB86b-vdW", "starting_structure": "a calculated one from the Materials Project", "before_relaxation": {"space_group": "P4_2/nmc", "origin_choice": 2, "cell": {"a": 4.276, "c": 5.799}, "sites": [["Na", "2a", 0.75, 0.25, 0.75], ["B", "2b", 0.75, 0.25, 0.25], ["H", "8g", 0.25, 0.5168, 0.6293]]}}, "notes_on_the_results": {"notes": ["Relaxed NaBH₄: space group P4_2/nmc, 12 atoms in the primitive cell, 8.96 Å³ per atom, 1.17 g/cm³", "Neighbours: Na has 12 H (4 at 2.42 and 8 at 2.53 Å). B has 4 H at 1.23 Å. H has 1 B at 1.23 Å and 3 Na (1 at 2.42 and 2 at 2.53 Å).", "Formation energy: −0.352 eV per atom, from bcc Na (space group Im-3m), α-rhombohedral B (space group R-3m) and H₂ molecules.", "Magnetism: no moments survive from a start with parallel spins.", "Band gap (optB86b-vdW): 6.30 eV, indirect, from Γ to a point near k = (0, 0, 0.22). At their nearest, the two edges' k-points lie 0.24 Å⁻¹ apart. The least direct gap is 6.35 eV, at a point near k = (0, 0, 0.18). Here k is in the reciprocal axes of the conventional cell."]}, "run_times": {"this_calculation": ["VASP, optB86b-vdW single point (12 atoms, 54 k-points, spin-polarised, light settings): 36 s on 16 vCPUs (Intel Xeon).", "The learned potential PET-OMat, finite-difference Hessian to precondition DFT's relaxation, 2 runs (12 atoms): 11 to 12 s each on 4 vCPUs (AMD EPYC).", "VASP, optB86b-vdW relaxation, 2 runs (12 atoms, 3 steps): 37 s (54 k-points) and 56 s (245 k-points) on 16 vCPUs (AMD EPYC).", "VASP, optB86b-vdW single point with band energies (12 atoms, 96 k-points, bands at 95 k-points): 34 s on 16 vCPUs (AMD EPYC).", "Together these used 45 vCPU-minutes."]}}